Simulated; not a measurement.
{"material": "amorphous Ti₀.₉Al₀.₁O₁.₉₅ on monolayer MoS₂", "family": "amorphous insulators on monolayer channels", "design": {"channel": "MoS2", "host": "Ti", "guest": "Al", "share": 0.1, "nitrogen": 0}, "what": "one periodic stack of amorphous Ti₀.₉Al₀.₁O₁.₉₅ and monolayer MoS₂, with two interfaces", "formula": "Al4Mo12Ti36H8O82S24", "method": "A stack is periodic, with one perfect trigonal prismatic sheet of 12 formula units between the two faces of a film of the insulator. The film was melted and quenched alone by the learned potential PET-MAD, with every mass set to 25 u, and four hydrogens on each face, which extra anions balance (two H₂O in an oxide). Restraints kept it within 21 Å, the anions apart, and each hydrogen on an anion near its face. That potential, with D3's dispersion, laid the sheet on the film and set the stack's height. Then r²SCAN+rVV10 relaxed its atoms for up to about eight steps at Γ, and r²SCAN at one other k-point lined up the sheet and the film's middle by the potentials at their atoms. The insulator's edges are medians over 6 cells of the glass alone, which PET-MAD quenched and r²SCAN relaxed. They are from PBE0 with 1/ε∞ of exact exchange, in one snapshot of PET-MAD's zero-point and 300 K vibrations. The sheet is cut from the 2H crystal, as r²SCAN+rVV10 relaxes that. Its edges are the free sheet's in HSE06, each moved as spin–orbit coupling moves r²SCAN's. The code is our DFT code, but for the crystal, the spin–orbit shifts and the glass's ε∞, which are VASP's.", "check_against_measurements": {"summary": "This method failed its check, against 20 barriers for holes by photoemission on MoS₂ and WS₂ of one or more layers. A change of insulator was 1.31 eV off (root mean square), where 0.5 was allowed and predicting no change gives 1.28. The values were 1.0 eV off, and the worst, one each of TiO₂ and ZnO, 2.5 eV. Three changes of channel on silica were 0.95 eV off, against 0.57. Six conduction edges by internal photoemission were from 0.4 eV too low to 1.4 eV too high. These figures are from before hydrogen was tethered to the anions in the melt. The channel's gap, which the barrier for electrons subtracts, is unchecked, as are the density, the permittivity and the bonds.", "properties": {}}, "caveats": ["The barriers rest on the dipoles of the film's faces, which the potential and the assumed amount of hydrogen set, and the standard errors leave that out. The potential feels no long-range field, and nothing keeps a film unpolarised. So a stack's barriers are for the film's middle, between faces whose own can differ by 2 eV. An insulator that is grown on a sheet may meet it quite differently, and its screening of the sheet's gap isn't included.", "A stack has a gap if r²SCAN gives it over 0.3 eV at its one k-point. The others are averaged in, and the mean is unsound if they are the majority.", "By our own rule, a cell is partly crystallised if its cations' strongest Bragg peak is over half a perfect crystal's. Glassy ones have 0.15 to 0.4 of it, and some lie between.", "The hybrid's gaps of these glasses can miss those of real films by about 2 eV either way. Silica's is 9.9 eV against a measured 8.9 (Afanas'ev and Stesmans, 2000).", "The quick quench leaves defects in some films, such as molecules of water, or silicon with under four anions."], "against_photoemission": "This very pair wasn't compared. In the check's TiO₂ on monolayer MoS₂, the barrier for holes is within 0.1 eV of one group's measured value. In the check's TiO₂ on multilayer MoS₂, the barrier for holes is 2.49 eV above one group's measured value. Those two groups' measurements conflict by about 2.5 eV, once the calculated change with thickness is allowed for. This design may miss by another amount.", "this_stack": {"electron_barrier_ev": 0.565, "hole_barrier_ev": 2.104, "r2scan_gap_at_one_k_point_ev": 1.776}, "mean_of_all_stacks": {"electron_barrier_ev": 0.378, "hole_barrier_ev": 2.288, "percent_with_a_gap": 100.0}, "partly_crystallised": false, "strongest_bragg_peak_of_the_cations": 0.217, "closest_pair_across_without_hydrogen": {"atoms": "S–O", "angstrom": 2.87}, "hydrogens_on_no_anion": 0, "quench_ps": 14.7, "structure_from_learned_potential": {"lattice_angstrom": [[11.0, 0.0, 0.0], [-5.5, 9.526, 0.0], [0.0, 0.0, 24.706]], "sites_fractional": [["Mo", 0.166, 0.6677, 0.0633], ["S", 0.8334, 0.3353, 0.9997], ["S", 0.8325, 0.3349, 0.1255], ["Mo", 0.3315, 0.9994, 0.0628], ["S", 0.0003, 0.6694, 0.0005], ["S", 0.999, 0.6679, 0.1262], ["Mo", 0.1662, 0.1692, 0.0632], ["S", 0.8351, 0.8364, 0.0004], ["S", 0.8324, 0.8353, 0.1259], ["Mo", 0.3323, 0.5017, 0.0632], ["S", 0.0, 0.1691, 0.9998], ["S", 0.9996, 0.1698, 0.1255], ["Mo", 0.4988, 0.834, 0.0632], ["S", 0.1664, 0.5022, 0.0001], ["S", 0.1656, 0.5012, 0.1261], ["Mo", 0.4988, 0.3354, 0.0626], ["S", 0.1652, 0.0016, 0.0009], ["S", 0.1665, 0.0025, 0.1262], ["Mo", 0.6659, 0.6691, 0.0625], ["S", 0.3324, 0.3358, 1.0], ["S", 0.3338, 0.336, 0.1262], ["Mo", 0.8334, 0.0023, 0.0629], ["S", 0.4977, 0.668, 0.0001], ["S", 0.4994, 0.6683, 0.126], ["Mo", 0.6668, 0.1678, 0.0624], ["S", 0.3324, 0.8331, 0.0002], ["S", 0.3324, 0.8342, 0.1261], ["Mo", 0.8332, 0.502, 0.0628], ["S", 0.4986, 0.1673, 0.9998], ["S", 0.4989, 0.167, 0.1244], ["Mo", 0.9997, 0.835, 0.0636], ["S", 0.6665, 0.5015, 0.9999], ["S", 0.6662, 0.5035, 0.125], ["Mo", 0.9998, 0.3354, 0.0627], ["S", 0.6657, 0.0002, 1.0], ["S", 0.6661, 0.0019, 0.1258], ["Al", 0.6172, 0.3521, 0.293], ["O", 0.8563, 0.8961, 0.5011], ["O", 0.5616, 0.4986, 0.628], ["O", 0.1038, 0.95, 0.6803], ["Ti", 0.2591, 0.3076, 0.7168], ["O", 0.3576, 0.961, 0.7286], ["Ti", 0.1294, 0.5241, 0.694], ["O", 0.0469, 0.9904, 0.5767], ["O", 0.7639, 0.1843, 0.4043], ["Ti", 0.5222, 0.6396, 0.6082], ["O", 0.9935, 0.1506, 0.2469], ["Ti", 0.5712, 0.5753, 0.8366], ["O", 0.6457, 0.8221, 0.596], ["O", 0.9699, 0.1677, 0.4545], ["O", 0.0412, 0.6604, 0.6669], ["Ti", 0.5103, 0.2332, 0.5247], ["O", 0.4668, 0.1124, 0.8155], ["O", 0.139, 0.896, 0.7919], ["O", 0.5216, 0.9771, 0.3892], ["O", 0.0817, 0.2389, 0.5754], ["Al", 0.3529, 0.7275, 0.5299], ["Ti", 0.9572, 0.8066, 0.5253], ["O", 0.4776, 0.3936, 0.7292], ["O", 0.2576, 0.4767, 0.7275], ["O", 0.2631, 0.7877, 0.432], ["O", 0.9533, 0.2954, 0.3301], ["O", 0.4999, 0.3718, 0.4882], ["O", 0.6201, 0.2045, 0.312], ["O", 0.5606, 0.6568, 0.3016], ["Ti", 0.6223, 0.0819, 0.4534], ["Al", 0.6658, 0.0923, 0.3408], ["Ti", 0.4025, 0.7047, 0.758], ["O", 0.2698, 0.954, 0.8879], ["O", 0.0888, 0.221, 0.6872], ["O", 0.5827, 0.2653, 0.5962], ["O", 0.324, 0.2249, 0.653], ["O", 0.7621, 0.5264, 0.3102], ["O", 0.1714, 0.6194, 0.5201], ["O", 0.6148, 0.8067, 0.3993], ["O", 0.7315, 0.4649, 0.6849], ["O", 0.8365, 0.2766, 0.6433], ["O", 0.6877, 0.6321, 0.7786], ["O", 0.6793, 0.2216, 0.5112], ["Ti", 0.9525, 0.1987, 0.635], ["O", 0.6714, 0.6821, 0.8943], ["Ti", 0.084, 0.6546, 0.4574], ["O", 0.272, 0.7091, 0.7014], ["O", 0.328, 0.1265, 0.5475], ["Ti", 0.084, 0.0246, 0.8012], ["O", 0.9901, 0.6998, 0.3814], ["Ti", 0.7841, 0.3328, 0.7273], ["O", 0.1037, 0.4394, 0.6293], ["O", 0.2577, 0.4128, 0.5065], ["O", 0.5487, 0.875, 0.7464], ["Ti", 0.9694, 0.3092, 0.4037], ["O", 0.8326, 0.7894, 0.3417], ["O", 0.1141, 0.9523, 0.415], ["O", 0.3453, 0.6438, 0.3549], ["O", 0.9745, 0.4395, 0.7355], ["Ti", 0.6303, 0.5859, 0.7101], ["Ti", 0.4051, 0.5184, 0.3292], ["O", 0.4803, 0.3707, 0.3282], ["O", 0.8428, 0.4854, 0.5841], ["O", 0.5768, 0.6304, 0.5274], ["O", 0.6829, 0.4219, 0.4036], ["O", 0.9281, 0.6519, 0.4843], ["Ti", 0.6677, 0.784, 0.4698], ["Ti", 0.8063, 0.3136, 0.5705], ["O", 0.6612, 0.9616, 0.4872], ["Ti", 0.8692, 0.6072, 0.6384], ["O", 0.3154, 0.1933, 0.4132], ["Ti", 0.9229, 0.9196, 0.692], ["O", 0.599, 0.366, 0.2244], ["Ti", 0.5261, 0.3189, 0.6566], ["O", 0.2697, 0.9224, 0.6205], ["O", 0.1201, 0.8887, 0.2879], ["O", 0.4338, 0.6938, 0.4715], ["O", 0.9257, 0.9609, 0.7634], ["O", 0.0548, 0.0764, 0.3445], ["O", 0.1494, 0.3184, 0.3863], ["O", 0.4432, 0.6155, 0.8115], ["O", 0.4539, 0.8999, 0.5486], ["O", 0.5847, 0.0148, 0.6428], ["Al", 0.6859, 0.8192, 0.3329], ["O", 0.9656, 0.3696, 0.5308], ["Ti", 0.1419, 0.442, 0.5552], ["O", 0.0223, 0.4836, 0.4257], ["Ti", 0.0854, 0.2522, 0.3063], ["Ti", 0.8003, 0.6087, 0.3853], ["Ti", 0.1287, 0.1528, 0.4141], ["O", 0.1378, 0.1058, 0.4885], ["O", 0.7417, 0.1544, 0.7399], ["O", 0.5585, 0.215, 0.71], ["Ti", 0.4914, 0.3486, 0.4008], ["O", 0.7163, 0.3693, 0.7896], ["Ti", 0.3181, 0.9318, 0.8048], ["O", 0.3542, 0.6121, 0.5828], ["Ti", 0.5676, 0.0335, 0.713], ["Ti", 0.0275, 0.8801, 0.3492], ["O", 0.3206, 0.7717, 0.8078], ["Ti", 0.206, 0.8435, 0.6832], ["Ti", 0.6277, 0.9676, 0.5777], ["O", 0.0556, 0.0214, 0.8749], ["O", 0.7144, 0.9803, 0.3102], ["O", 0.7269, 0.6777, 0.4365], ["O", 0.4507, 0.0962, 0.4672], ["Ti", 0.9769, 0.0971, 0.5225], ["Ti", 0.4155, 0.7781, 0.4037], ["O", 0.8746, 0.7262, 0.5855], ["O", 0.8548, 0.0149, 0.6584], ["O", 0.8248, 0.1111, 0.5668], ["O", 0.8118, 0.7289, 0.6835], ["Ti", 0.2121, 0.0547, 0.6101], ["O", 0.2572, 0.3986, 0.2856], ["O", 0.1512, 0.8647, 0.5122], ["O", 0.4431, 0.489, 0.4078], ["Ti", 0.432, 0.502, 0.484], ["O", 0.5228, 0.66, 0.6881], ["O", 0.2242, 0.1967, 0.7765], ["O", 0.5032, 0.3871, 0.8424], ["Ti", 0.5298, 0.2884, 0.7884], ["Ti", 0.2499, 0.0191, 0.4723], ["H", 0.7959, 0.5921, 0.2807], ["H", 0.5727, 0.2805, 0.2054], ["H", 0.1518, 0.962, 0.2612], ["H", 0.8939, 0.0861, 0.2532], ["H", 0.9654, 0.9608, 0.8913], ["H", 0.3473, 0.0325, 0.9058], ["H", 0.7132, 0.6489, 0.9203], ["H", 0.1883, 0.9668, 0.8927]]}, "structure_after_r2scan": {"lattice_angstrom": [[11.0, 0.0, 0.0], [-5.5, 9.526, 0.0], [0.0, 0.0, 24.706]], "sites_fractional": [["Mo", 0.1753, 0.6755, 0.0633], ["S", 0.8424, 0.3428, 0.9993], ["S", 0.8412, 0.3423, 0.126], ["Mo", 0.341, 0.0075, 0.0627], ["S", 0.0094, 0.6766, 0.9999], ["S", 0.0079, 0.675, 0.1264], ["Mo", 0.1756, 0.1767, 0.0631], ["S", 0.8436, 0.8441, 0.9999], ["S", 0.8414, 0.8427, 0.1263], ["Mo", 0.3418, 0.509, 0.0634], ["S", 0.0091, 0.1764, 0.9995], ["S", 0.0091, 0.1769, 0.1258], ["Mo", 0.5087, 0.8426, 0.0634], ["S", 0.1757, 0.5095, 0.9999], ["S", 0.1747, 0.5085, 0.1265], ["Mo", 0.5082, 0.3428, 0.0624], ["S", 0.1742, 0.0091, 0.0005], ["S", 0.1755, 0.0094, 0.1265], ["Mo", 0.6753, 0.6766, 0.0625], ["S", 0.3415, 0.3432, 0.9996], ["S", 0.343, 0.3426, 0.1265], ["Mo", 0.8425, 0.01, 0.063], ["S", 0.5071, 0.6759, 0.0002], ["S", 0.5092, 0.6759, 0.1265], ["Mo", 0.6758, 0.1757, 0.0623], ["S", 0.3422, 0.8411, 0.0], ["S", 0.3417, 0.8422, 0.1266], ["Mo", 0.8421, 0.5093, 0.0627], ["S", 0.5075, 0.1747, 0.9991], ["S", 0.5079, 0.1743, 0.1243], ["Mo", 0.0084, 0.8423, 0.0635], ["S", 0.6757, 0.5092, 0.9996], ["S", 0.6755, 0.5105, 0.1252], ["Mo", 0.0085, 0.3427, 0.0627], ["S", 0.6753, 0.0083, 0.9996], ["S", 0.6762, 0.0103, 0.1262], ["Al", 0.6092, 0.3467, 0.2925], ["O", 0.8551, 0.8941, 0.5017], ["O", 0.5629, 0.501, 0.6276], ["O", 0.1036, 0.9508, 0.6797], ["Ti", 0.2587, 0.3045, 0.7157], ["O", 0.3557, 0.9601, 0.7271], ["Ti", 0.1281, 0.5219, 0.6945], ["O", 0.0447, 0.9943, 0.5771], ["O", 0.7614, 0.1821, 0.4051], ["Ti", 0.5211, 0.6404, 0.6086], ["O", 0.9829, 0.1438, 0.2484], ["Ti", 0.5666, 0.5715, 0.8368], ["O", 0.6427, 0.8227, 0.5956], ["O", 0.9681, 0.1647, 0.4544], ["O", 0.0397, 0.6598, 0.6677], ["Ti", 0.5073, 0.2299, 0.5251], ["O", 0.468, 0.1092, 0.8128], ["O", 0.1376, 0.8938, 0.7901], ["O", 0.5203, 0.9736, 0.3896], ["O", 0.0805, 0.24, 0.5753], ["Al", 0.351, 0.7255, 0.5293], ["Ti", 0.955, 0.8019, 0.5243], ["O", 0.4756, 0.392, 0.7284], ["O", 0.2546, 0.4723, 0.7266], ["O", 0.2616, 0.7862, 0.4322], ["O", 0.9505, 0.2934, 0.3305], ["O", 0.4968, 0.3686, 0.4889], ["O", 0.616, 0.203, 0.3142], ["O", 0.5573, 0.6528, 0.302], ["Ti", 0.6197, 0.0781, 0.4538], ["Al", 0.6623, 0.09, 0.3415], ["Ti", 0.4036, 0.703, 0.756], ["O", 0.2707, 0.9532, 0.8866], ["O", 0.0875, 0.2154, 0.6857], ["O", 0.5812, 0.2664, 0.5962], ["O", 0.3245, 0.2259, 0.652], ["O", 0.755, 0.5219, 0.3079], ["O", 0.1697, 0.6177, 0.5196], ["O", 0.6121, 0.8017, 0.3992], ["O", 0.7287, 0.4669, 0.6861], ["O", 0.8353, 0.2771, 0.6439], ["O", 0.6873, 0.6283, 0.7797], ["O", 0.6735, 0.2109, 0.5138], ["Ti", 0.95, 0.1969, 0.6347], ["O", 0.6632, 0.6763, 0.8947], ["Ti", 0.0809, 0.6521, 0.4569], ["O", 0.2718, 0.707, 0.7005], ["O", 0.3252, 0.1222, 0.5471], ["Ti", 0.0842, 0.0234, 0.8004], ["O", 0.983, 0.6949, 0.3832], ["Ti", 0.7823, 0.331, 0.7279], ["O", 0.1022, 0.4398, 0.6292], ["O", 0.2536, 0.4117, 0.5052], ["O", 0.5489, 0.8751, 0.7453], ["Ti", 0.968, 0.3066, 0.4036], ["O", 0.8295, 0.7869, 0.3402], ["O", 0.1058, 0.9472, 0.4166], ["O", 0.3401, 0.6369, 0.3563], ["O", 0.9729, 0.4384, 0.736], ["Ti", 0.6306, 0.5868, 0.7113], ["Ti", 0.4013, 0.5139, 0.3296], ["O", 0.4739, 0.3662, 0.3289], ["O", 0.8389, 0.4853, 0.5853], ["O", 0.5759, 0.6295, 0.5269], ["O", 0.6791, 0.42, 0.4036], ["O", 0.9262, 0.6448, 0.4877], ["Ti", 0.6668, 0.7814, 0.4695], ["Ti", 0.8035, 0.3128, 0.5716], ["O", 0.6614, 0.9593, 0.4871], ["Ti", 0.868, 0.6081, 0.639], ["O", 0.3099, 0.1893, 0.4135], ["Ti", 0.9219, 0.9212, 0.6913], ["O", 0.5825, 0.357, 0.2249], ["Ti", 0.5271, 0.3222, 0.6565], ["O", 0.2663, 0.9207, 0.6195], ["O", 0.1273, 0.8887, 0.292], ["O", 0.4311, 0.6911, 0.4712], ["O", 0.9262, 0.9616, 0.7627], ["O", 0.0476, 0.0713, 0.3449], ["O", 0.1476, 0.3154, 0.386], ["O", 0.4398, 0.6125, 0.8101], ["O", 0.4516, 0.8989, 0.5468], ["O", 0.5834, 0.0182, 0.6419], ["Al", 0.6825, 0.8163, 0.3325], ["O", 0.9613, 0.3693, 0.5316], ["Ti", 0.1397, 0.4416, 0.5549], ["O", 0.0221, 0.4815, 0.4257], ["Ti", 0.0818, 0.2485, 0.306], ["Ti", 0.7945, 0.606, 0.3827], ["Ti", 0.1218, 0.1479, 0.4147], ["O", 0.1363, 0.1048, 0.4889], ["O", 0.74, 0.1529, 0.7402], ["O", 0.5593, 0.2159, 0.7093], ["Ti", 0.4874, 0.3431, 0.401], ["O", 0.7132, 0.3668, 0.7898], ["Ti", 0.316, 0.9284, 0.8041], ["O", 0.3531, 0.611, 0.5825], ["Ti", 0.5651, 0.0329, 0.7128], ["Ti", 0.0249, 0.8802, 0.3497], ["O", 0.3185, 0.769, 0.8057], ["Ti", 0.204, 0.8418, 0.6826], ["Ti", 0.6252, 0.9687, 0.5768], ["O", 0.0646, 0.0244, 0.8742], ["O", 0.712, 0.9786, 0.3109], ["O", 0.7318, 0.6782, 0.4371], ["O", 0.45, 0.0974, 0.4659], ["Ti", 0.9755, 0.0941, 0.5235], ["Ti", 0.4124, 0.7739, 0.4039], ["O", 0.8805, 0.7322, 0.5873], ["O", 0.8493, 0.0137, 0.6587], ["O", 0.8247, 0.1108, 0.567], ["O", 0.8088, 0.7302, 0.6838], ["Ti", 0.2091, 0.0541, 0.6106], ["O", 0.2529, 0.3947, 0.2856], ["O", 0.1487, 0.8633, 0.5119], ["O", 0.4435, 0.4873, 0.4082], ["Ti", 0.4297, 0.4996, 0.4843], ["O", 0.5189, 0.6578, 0.6885], ["O", 0.2272, 0.1927, 0.7747], ["O", 0.4979, 0.3836, 0.8414], ["Ti", 0.5268, 0.2858, 0.7876], ["Ti", 0.2485, 0.0183, 0.4722], ["H", 0.78, 0.5867, 0.2781], ["H", 0.5434, 0.2698, 0.2056], ["H", 0.1511, 0.9414, 0.2588], ["H", 0.8844, 0.0784, 0.2571], ["H", 0.9781, 0.9825, 0.8945], ["H", 0.349, 0.0239, 0.9072], ["H", 0.6979, 0.6409, 0.923], ["H", 0.1919, 0.9706, 0.8924]]}, "definitions": "The barrier for holes is the channel's valence edge less the insulator's, and that for electrons is the insulator's conduction edge less the channel's. By our own rule, the glass's valence edge passes over one filled level for every 20 anions, which in oxides usually puts it 0.2 to 0.7 eV under the highest, and with nitrogen can put it further. Its conduction edge passes over up to as many empty levels that are spread over fewer than ten atoms.", "run_times": ["r²SCAN and HSE06 on the channel in our DFT code, 2 runs (3 to 12 atoms): 8 to 30 s each on 16 vCPUs (AMD EPYC, Intel Xeon).", "melt, quench and vibrations of the glass with PET-MAD, 6 runs (106 atoms): 2,330 to 3,290 s each on 4 vCPUs (AMD EPYC).", "r²SCAN relaxation of the glass in our DFT code, 6 runs (106 atoms): 191 to 702 s each on 16 vCPUs (AMD EPYC, Intel Xeon).", "levels of the glass in our DFT code, once with HSE06 and twice with dielectric-dependent PBE0, 6 runs (106 atoms): 245 to 395 s each on 16 vCPUs (AMD EPYC).", "melt and quench of the film with PET-MAD, 16 runs (130 atoms): 1,498 to 1,637 s each on 4 vCPUs (AMD EPYC).", "relaxation of the sheet on the film with PET-MAD and D3, 16 runs (166 atoms): 417 to 901 s each on 4 vCPUs (AMD EPYC).", "r²SCAN+rVV10 relaxation of the stack in our DFT code, 16 runs (166 atoms): 62 to 197 s each on 16 vCPUs (AMD EPYC, Intel Xeon)."]}